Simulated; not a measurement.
{"formula": "Nb3ICl7", "space_group": "P3m1", "property": "magnetic ground state among collinear orders", "method": {"name": "r²SCAN+rVV10", "program": "dft", "known_error": "On insulators without a U in our tests, it told rightly whether a magnet has a net moment or is an antiferromagnet in 124 of 135, missed measured ordered moments by 0.4 μB on average, and gave an order to 9 of 22 that really have none. Its competing phases and elements may have used any of our builds. Put on one zero, their energies agreed within 0.13 meV per atom in nine of ten, but about one magnetic run in fifty ended in another state."}, "notes": ["The moments are spins alone, and a site's is that within a sphere whose radius is about 0.4 of its atom's shortest bond.", "A label such as Cl3 counts that element's sites, in the structure's order.", "The values with spin–orbit coupling rest on a further run, with no atom moved and the spins started along c. All the others leave it out."], "caution": "Some of these results are doubtful; see the notes after them.", "structure": {"cell": {"a": 6.828, "c": 6.824}, "sites": [["Nb", "3d", 0.1386, 0.8614, 0], ["I", "1a", 0, 0, 0.3216], ["Cl", "1b", "1/3", "2/3", 0.798], ["Cl", "3d", 0.5012, 0.4988, 0.1919], ["Cl", "3d", 0.8342, 0.1658, 0.762]], "relaxed_in": "r²SCAN+rVV10", "starting_structure": "a calculated one from the Alexandria database"}, "values": {"magnetic_order": "antiferromagnetic", "kind_of_order_is_decided_in_this_method": true, "net_moment_μB_per_formula_unit": 0.0, "site_moments_μB": {"Nb": [0.17, -0.17], "Cl3": [0.03, -0.03]}, "with_spin_orbit": {"sizes_of_spin_moments_μB": {"Nb": 0.17}}, "without_it_on_the_same_k_points": {"sizes_of_spin_moments_μB": {"Nb": 0.17}}, "list_of_orders": [{"order": "the ground state's order (spins opposed in none of the Nb–Nb pairs at 3.99 Å and 1/4 at 6.83 Å)", "energy_meV_per_magnetic_atom": -2.7}, {"order": "spins opposed in 2/3 of the Nb–Nb pairs at 3.99 Å and 3/4 at 6.83 Å", "energy_meV_per_magnetic_atom": -2.0}, {"order": "parallel spins", "energy_meV_per_magnetic_atom": 0}, {"order": "spins opposed in 2/3 of the Nb–Nb pairs at 3.99 Å and half at 6.83 Å", "energy_meV_per_magnetic_atom": 0.8}]}, "ground_state": {"method": "r²SCAN+rVV10", "program": "dft", "energy_above_hull_meV_per_atom": 15}, "notes_on_the_results": {"notes": ["By their coarse meshes of k-points, the list's energies can be several meV off.", "Spins are parallel out to 5.94 Å, and opposed in 1/4 of the Nb–Nb pairs at 6.83 Å and in all at 7.39 Å. The spins form alternating (001) layers, 6.8 Å apart.", "This is the lowest state found from 15 collinear starts. The list's distances and energies, per Nb, are from rougher runs with fewer k-points, on the structure relaxed from parallel spins. With the two compared states relaxed and with the full k-points, this state lies 2.7 meV per Nb below parallel spins. The list leaves out the state without moments, which lies at +32.", "In r²SCAN+rVV10, a gap as narrow as this crystal's is often half the real one, or less."]}}